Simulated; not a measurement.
{"series": "RhO(CH2CHCHCH2)* → Rh(CH2CHCHCH2)* + O*, on the clean faces of conductors", "what_changes": "the face", "about": "These values are gathered from the members' own records, and the series may have further members that aren't given here. A pair of members is compared in the methods that have both. The methods disagree on it if two put it in opposite orders, each by more than any stated margin, and it's otherwise too close to tell if one is within that margin. Signs are counted likewise. A percentage is null where the mean size is within the margin. Agreement between methods doesn't show that they're right.", "quantities": [{"quantity": "the reaction's energy, in eV", "methods_and_checks": ["Plane-wave PAW DFT. rev-vdW-DF2 made the structures and vibrations, from starts that learned potentials proposed, and r²SCAN+rVV10, optB88-vdW and RPBE are single points on those structures. optB88-vdW is close kin to rev-vdW-DF2, so their agreement shows little, and RPBE has no dispersion, so it binds large fragments too weakly. A star marks what is adsorbed. Each fragment is alone in its cell on a clean face, where a film that grows is crowded and rough. Energies are electronic, with no zero-point energy unless they say so. Against 9 binding energies of H, O and small molecules on Ru, Rh and Ir, derived from measurements, the mean absolute error was 0.33 eV (29% of the mean size) in rev-vdW-DF2, 0.49 (43%) in r²SCAN+rVV10, 0.33 (29%) in optB88-vdW and 0.29 (25%) in RPBE. In rev-vdW-DF2, all of them were too strong. RPBE's error is mostly that of NH₃ and two alkanes, which it binds too weakly or not at all. In rev-vdW-DF2, 7 differences between them of over 0.2 eV (0.61 on average) were 25% off, and 100% had the right sign. So rev-vdW-DF2 missed our pass mark (0.2 eV and 25%, with differences under 50% off and 85% right in sign). Trends between faces are barely tested. No measured case had a halogen, a precursor or a large ligand, or was on Mo or a compound. In all 26 whole reactions that were checked against tabulated enthalpies (of metal halides, carbonyls and RuO₄), all four methods put the way from the gaseous precursor to the film too far uphill, by a mean 1.6 to 1.9 eV a molecule (47% to 57% of the mean size). Their spread doesn't show this error, and how it's shared among the steps is unknown."], "members": [{"member": "Rh(100)", "rev-vdW-DF2": -0.02, "r²SCAN+rVV10": -0.01, "optB88-vdW": -0.05, "RPBE": -0.18}, {"member": "Rh(111)", "rev-vdW-DF2": -0.16, "r²SCAN+rVV10": -0.17, "optB88-vdW": -0.17, "RPBE": -0.25}, {"member": "Rh(211)", "rev-vdW-DF2": -0.2, "r²SCAN+rVV10": -0.1, "optB88-vdW": -0.27, "RPBE": -0.48}], "agreement": {"margin": 0.05, "all methods but RPBE": {"on_each_member's_sign": {"agree": 2, "disagree": 0, "too_close_to_tell": 1}, "on_each_pair's_order": {"agree": 2, "disagree": 1}}, "all methods": {"on_each_member's_sign": {"agree": 2, "disagree": 0, "too_close_to_tell": 1}, "on_each_pair's_order": {"agree": 2, "disagree": 1}}, "r²SCAN+rVV10 against rev-vdW-DF2": {"on_each_member's_sign": {"agree": 2, "disagree": 0, "too_close_to_tell": 1}, "on_each_pair's_order": {"agree": 2, "disagree": 0, "too_close_to_tell": 1}, "mean_difference": 0.0333, "mean_absolute_difference_as_percent_of_the_mean_size": 31.6, "mean_absolute_difference_in_changes_between_members_as_percent_of_their_mean_size": 61.1}, "optB88-vdW against rev-vdW-DF2": {"on_each_member's_sign": {"agree": 2, "disagree": 0, "too_close_to_tell": 1}, "on_each_pair's_order": {"agree": 2, "disagree": 0, "too_close_to_tell": 1}, "mean_difference": -0.0367, "mean_absolute_difference_as_percent_of_the_mean_size": 28.9, "mean_absolute_difference_in_changes_between_members_as_percent_of_their_mean_size": 33.3}, "RPBE against rev-vdW-DF2": {"on_each_member's_sign": {"agree": 2, "disagree": 0, "too_close_to_tell": 1}, "on_each_pair's_order": {"agree": 2, "disagree": 0, "too_close_to_tell": 1}, "mean_difference": -0.177, "mean_absolute_difference_as_percent_of_the_mean_size": 139.5, "mean_absolute_difference_in_changes_between_members_as_percent_of_their_mean_size": 105.6}}}, {"quantity": "the barrier, as the rise from the reactants to the highest of them, the top and the products, in eV", "methods_and_checks": ["Plane-wave PAW DFT. rev-vdW-DF2 made the structures and vibrations, from starts that learned potentials proposed, and r²SCAN+rVV10, optB88-vdW and RPBE are single points on those structures. optB88-vdW is close kin to rev-vdW-DF2, so their agreement shows little, and RPBE has no dispersion, so it binds large fragments too weakly. A star marks what is adsorbed. Each fragment is alone in its cell on a clean face, where a film that grows is crowded and rough. Energies are electronic, with no zero-point energy unless they say so. Against 15 barriers of small molecules on Ru, Rh, Ir and NiAl, derived from measurements (three are those of functionals that match molecular beams, one of them RPBE), the mean absolute error was 0.41 eV (46% of the mean size) in rev-vdW-DF2, 0.50 (55%) in r²SCAN+rVV10, 0.35 (39%) in optB88-vdW and 0.16 (18%) in RPBE. On average rev-vdW-DF2 put the 7 from the gas 0.56 eV (77%) too low, the 5 splittings on the surface 0.29 eV (31%) too low and the 3 recombinations 0.28 eV (22%) too high. In rev-vdW-DF2, 29 differences between them of over 0.2 eV (0.87 on average) were 58% off, and 86% had the right sign. So rev-vdW-DF2 missed our pass mark (0.2 eV and 25%, with differences under 50% off and 85% right in sign). RPBE met it. Trends between faces are barely tested. No measured case had a halogen, a precursor or a large ligand, or was on Mo or a silicide. In all 26 whole reactions that were checked against tabulated enthalpies (of metal halides, carbonyls and RuO₄), all four methods put the way from the gaseous precursor to the film too far uphill, by a mean 1.6 to 1.9 eV a molecule (47% to 57% of the mean size). Their spread doesn't show this error, and how it's shared among the steps is unknown."], "members": [{"member": "Rh(100)", "rev-vdW-DF2": 0.21, "r²SCAN+rVV10": 0.22, "optB88-vdW": 0.18, "RPBE": 0.08}, {"member": "Rh(111)", "note": "On a rigid slab the saddle has no imaginary mode, so its lowest one is left out of the rates.", "rev-vdW-DF2": 0.02, "r²SCAN+rVV10": 0.03, "optB88-vdW": 0.01, "RPBE": 0.0}, {"member": "Rh(211)", "rev-vdW-DF2": 0.29, "r²SCAN+rVV10": 0.37, "optB88-vdW": 0.21, "RPBE": 0.16}], "agreement": {"margin": 0.05, "all methods but RPBE": {"on_each_member's_sign": {"agree": 2, "disagree": 0, "too_close_to_tell": 1}, "on_each_pair's_order": {"agree": 2, "disagree": 0, "too_close_to_tell": 1}}, "all methods": {"on_each_member's_sign": {"agree": 2, "disagree": 0, "too_close_to_tell": 1}, "on_each_pair's_order": {"agree": 2, "disagree": 0, "too_close_to_tell": 1}}, "r²SCAN+rVV10 against rev-vdW-DF2": {"on_each_member's_sign": {"agree": 2, "disagree": 0, "too_close_to_tell": 1}, "on_each_pair's_order": {"agree": 3, "disagree": 0}, "mean_difference": 0.0333, "mean_absolute_difference_as_percent_of_the_mean_size": 19.2, "mean_absolute_difference_in_changes_between_members_as_percent_of_their_mean_size": 25.9}, "optB88-vdW against rev-vdW-DF2": {"on_each_member's_sign": {"agree": 2, "disagree": 0, "too_close_to_tell": 1}, "on_each_pair's_order": {"agree": 2, "disagree": 0, "too_close_to_tell": 1}, "mean_difference": -0.04, "mean_absolute_difference_as_percent_of_the_mean_size": 23.1, "mean_absolute_difference_in_changes_between_members_as_percent_of_their_mean_size": 25.9}, "RPBE against rev-vdW-DF2": {"on_each_member's_sign": {"agree": 2, "disagree": 0, "too_close_to_tell": 1}, "on_each_pair's_order": {"agree": 3, "disagree": 0}, "mean_difference": -0.0933, "mean_absolute_difference_as_percent_of_the_mean_size": 53.8, "mean_absolute_difference_in_changes_between_members_as_percent_of_their_mean_size": 40.7}}}]}